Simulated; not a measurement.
{"series": "Ti in the voids of amorphous diborides", "what_changes": "the metal", "about": "These values are gathered from the members' own records, and the series may have further members that aren't given here. A pair of members is compared in the methods that have both. The methods disagree on it if two put it in opposite orders, each by more than any stated margin, and it's otherwise too close to tell if one is within that margin. Signs are counted likewise. A percentage is null where the mean size is within the margin. Agreement between methods doesn't show that they're right.", "quantities": [{"quantity": "the mean solution energy of an extra atom that was put into a void, against its element, in eV", "methods_and_checks": ["Plane-wave PAW DFT, on paths that a learned potential proposed, in cells of 100 to 120 atoms that learned potentials quenched. The other methods are single points on them, and PBEsol's and RPBE's are scaled to their own volumes. This missed its check. It rests on three loose measurements of Cu's activation energy, with a mark of 25% on average. The last probably includes the energy of solution, and our mean top over the element is 58% under it. We found no value that we could use for amorphous Ta–N, Ta–Si–N, Ti–Si–N, W–N or a carbide. In 32 scored cases in metallic glasses the same barrier was on average 53% off, and too low in all. So these single hops' barriers and rates shouldn't be taken for those of long-range diffusion. No solution energy was checked. Sites differ, so in nitrides and carbides a case's mean solution energy has a standard error of about 0.24 eV (34% of its typical size), and its mean barrier one of 0.23 eV (18%). In other hosts those are 0.16 eV (26%) and 0.18 eV (16%)."], "members": [{"member": "amorphous TiB₂", "note": "In 3 of 6 places it took a host atom's site. Its record has doubts on 3 of 6 places.", "r²SCAN": -1.57, "PBEsol": -1.78, "RPBE": -1.43}, {"member": "amorphous ZrB₂", "note": "In 2 of 6 places it took a host atom's site. Its record has doubts on 2 of 6 places.", "r²SCAN": -0.36, "PBEsol": -0.48, "RPBE": -0.33}], "agreement": {"margin": 0.05, "all methods": {"on_each_member's_sign": {"agree": 2, "disagree": 0}, "on_each_pair's_order": {"agree": 1, "disagree": 0}}, "PBEsol against r²SCAN": {"on_each_member's_sign": {"agree": 2, "disagree": 0}, "on_each_pair's_order": {"agree": 1, "disagree": 0}, "mean_difference": -0.165, "mean_absolute_difference_as_percent_of_the_mean_size": 17.1, "mean_absolute_difference_in_changes_between_members_as_percent_of_their_mean_size": 7.4}, "RPBE against r²SCAN": {"on_each_member's_sign": {"agree": 2, "disagree": 0}, "on_each_pair's_order": {"agree": 1, "disagree": 0}, "mean_difference": 0.085, "mean_absolute_difference_as_percent_of_the_mean_size": 8.8, "mean_absolute_difference_in_changes_between_members_as_percent_of_their_mean_size": 9.1}}}, {"quantity": "the mean barrier of the lowest single hop that was found from where it came to rest, in eV", "methods_and_checks": ["Plane-wave PAW DFT, on paths that a learned potential proposed, in cells of 100 to 120 atoms that learned potentials quenched. The other methods are single points on them, and PBEsol's and RPBE's are scaled to their own volumes. This missed its check. It rests on three loose measurements of Cu's activation energy, with a mark of 25% on average. The last probably includes the energy of solution, and our mean top over the element is 58% under it. We found no value that we could use for amorphous Ta–N, Ta–Si–N, Ti–Si–N, W–N or a carbide. In 32 scored cases in metallic glasses the same barrier was on average 53% off, and too low in all. So these single hops' barriers and rates shouldn't be taken for those of long-range diffusion. No solution energy was checked. Sites differ, so in nitrides and carbides a case's mean solution energy has a standard error of about 0.24 eV (34% of its typical size), and its mean barrier one of 0.23 eV (18%). In other hosts those are 0.16 eV (26%) and 0.18 eV (16%)."], "members": [{"member": "amorphous TiB₂", "note": "In 3 of 6 places it took a host atom's site. Its record has doubts on 3 of 6 places.", "r²SCAN": 2.77, "PBEsol": 2.75, "RPBE": 2.6}, {"member": "amorphous ZrB₂", "note": "In 2 of 6 places it took a host atom's site. Its record has doubts on 2 of 6 places.", "PBEsol": 2.97, "RPBE": 2.71}]}, {"quantity": "the mean energy at that hop's top, against the guest's element, in eV", "methods_and_checks": ["Plane-wave PAW DFT, on paths that a learned potential proposed, in cells of 100 to 120 atoms that learned potentials quenched. The other methods are single points on them, and PBEsol's and RPBE's are scaled to their own volumes. This missed its check. It rests on three loose measurements of Cu's activation energy, with a mark of 25% on average. The last probably includes the energy of solution, and our mean top over the element is 58% under it. We found no value that we could use for amorphous Ta–N, Ta–Si–N, Ti–Si–N, W–N or a carbide. In 32 scored cases in metallic glasses the same barrier was on average 53% off, and too low in all. So these single hops' barriers and rates shouldn't be taken for those of long-range diffusion. No solution energy was checked. Sites differ, so in nitrides and carbides a case's mean solution energy has a standard error of about 0.24 eV (34% of its typical size), and its mean barrier one of 0.23 eV (18%). In other hosts those are 0.16 eV (26%) and 0.18 eV (16%)."]}]}